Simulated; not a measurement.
{"formula": "PrCo2Ga", "space_group": "P2/m", "property": "magnetic moments under pressure", "method": {"name": "r²SCAN, from cells of slightly less and more volume with the shape and atoms relaxed, at 0 K", "program": "our DFT code", "known_error": "In our tests of r²SCAN on three strongly magnetic metals, the net moment's fall with pressure was within 12% of the measured one in two of them, but three times too small in YFe₂, and in 29 crystals whose d ln m/d ln V was 1 or more, another meta-GGA found no magnetic order in half, and typically differed by a factor of two in the rest; none of those tests used our PAW files with 4f in the core."}, "notes": ["The remaining notes are on the crystal's structure and ground state.", "Pr is calculated as trivalent, with its 4f electrons held in the core, so their moment and levels are left out. Its PAW file is pslibrary's, regenerated with an added f projector that was set by agreement with VASP.", "r²SCAN puts the magnetic metals Cr, Fe and Co too low in energy beside many of their compounds, so one that has been made can seem unstable, most of all where that element is among its competing phases.", "r²SCAN can give a metal moments that are too large, or that the real one lacks, and can choose the wrong order."], "caution": "Some of these results are doubtful; see the notes after them.", "structure": {"cell": {"a": 5.472, "b": 3.69, "c": 7.045, "beta": 91.47}, "sites": [["Pr", "2m", 0.2449, 0, 0.6758], ["Co", "1b", 0, 0.5, 0], ["Co", "1e", 0.5, 0.5, 0], ["Co", "2n", 0.3123, 0.5, 0.3401], ["Ga", "2m", 0.2533, 0, 0.1225]], "relaxed_in": "r²SCAN", "starting_structure": "a calculated one from the Materials Project"}, "values": {"log_moment_slope_with_log_volume": 1.22, "hydrostatic_bulk_modulus_GPa": 82.3}, "ground_state": {"method": "r²SCAN", "program": "our DFT code", "energy_above_hull_meV_per_atom": 236, "magnetic_order_without_4f_moments": "ferrimagnetic"}, "notes_on_the_results": {"notes": ["With 2% less and more volume (steps of 0.02 in ln V), and the shape and atoms relaxed, in the same magnetic order, the pressure changes by +1.72 and −1.57 GPa, which is a bulk modulus of 82.3 GPa. Each 1% of volume changes a by 0.32%, b by 0.28% and c by 0.39%, and the angles too.", "The integral of the spin density's size, which is 0.90 μB per atom, changes by −2.48% when squeezed and by +2.40% when stretched, so d ln m/d ln V is 1.22. The net moment changes by −0.007 and +0.008 μB per formula unit.", "Its elastic constants didn't settle whether the structure is mechanically stable, and these results are for it with its symmetry kept.", "The remaining notes are on the crystal's structure and ground state.", "The crystal's relaxation began in space group Pmma with 8 atoms in the primitive cell, and didn't keep that symmetry.", "Against the structure on which the magnetic orders were first compared, the lowest one's relaxation strains the crystal by up to 3.8% and shifts atoms by up to 0.33 Å."]}, "run_times": {"this_property": ["Our DFT code, r²SCAN relaxation in a fixed cell, 9 runs (8 atoms, 630 k-points, spin-polarised): from 46 s (2 steps) to 89 s (3 steps) on 16 vCPUs (Intel Xeon), summing to 9.6 min."]}}